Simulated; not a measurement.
{"formula": "Ca3PdAu8", "space_group": "R3m", "property": "relaxed structure and formation energy", "method": {"name": "r²SCAN", "program": "our DFT code", "known_error": "On alloys and other crystals with few anions or none in our tests, it missed measured formation enthalpies by 0.05 eV per atom and volumes by 1.5% on average. Its competing phases and elements may have used any of our builds. Put on one zero, their energies agreed within 0.13 meV per atom in nine of ten, but about one magnetic run in fifty ended in another state."}, "notes": ["A learned potential took the relaxation's first steps, and DFT finished it. No distortion of lower symmetry was looked for, except any that an order of spins or orbitals brings, so the crystal may be unstable against one.", "The values with spin–orbit coupling rest on a further run, with no atom moved. All the others leave it out. In our tests on six compounds, our DFT code and VASP differed by 0.01 eV per atom on average in the coupling's effect on the formation energy.", "The hull is built from a list of measured and predicted phases of these elements, in the same method. Most of those were relaxed by a learned potential and then loosely by DFT, which in a few left the potential's cell as it was.", "In our tests the cohesive energies of 22 transition metals missed by 0.4 eV per atom on average, and a compound carries its elements' errors in proportion.", "The states at the Fermi level are averaged over about 0.1 eV.", "A label such as Ca1 counts that element's sites, in the structure's order.", "The formation energy is relative to fcc Ca, fcc Pd (ferromagnetic in r²SCAN, unlike the real metal; the moments lower that metal by about 10 meV per Pd atom) and fcc Au.", "Our list of phases has no other structure of this formula, so none was compared."], "values": {"formation_energy_eV_per_atom": -0.565, "energy_above_hull_meV_per_atom": 68, "cohesive_energy_eV_per_atom": 3.71, "band_gap_eV": 0.0, "states_at_fermi_level_per_eV_per_atom": 0.36, "unenhanced_sommerfeld_coefficient_mJ_per_K2_per_mol_of_atoms": 0.85, "density_g_per_cm3": 12.29, "volume_Å3_per_atom": 20.3, "magnetic_order": "none", "formation_energy_with_spin_orbit_eV_per_atom": -0.583, "band_gap_with_spin_orbit_eV": 0.0, "states_at_fermi_level_with_spin_orbit_per_eV_per_atom": 0.39, "dimensions_of_bonding": 3, "is_polar": true, "nearest_neighbours_Å": {"Au–Au": 2.76, "Ca–Au": 3.07, "Pd–Au": 3.07}, "neighbours": {"Ca1": "12 Au (3 at 3.09, 3 at 3.23 and 6 at 3.37 Å), 3 Pd at 3.28 Å and 1 Ca at 3.58 Å", "Ca2": "12 Au (6 at 3.24, 3 at 3.26 and 3 at 3.32 Å) and 4 Ca at 3.58 Å", "Ca3": "12 Au (6 at 3.07, 3 at 3.35 and 3 at 3.63 Å), 1 Pd at 3.25 Å and 3 Ca at 3.58 Å", "Pd": "12 Au (3 at 3.07, 3 at 3.22 and 6 at 3.39 Å) and 4 Ca (1 at 3.25 and 3 at 3.28 Å)", "Au1": "6 Au (3 at 2.77 and 3 at 2.79 Å), 3 Pd at 3.22 Å and 3 Ca at 3.23 Å [icosahedron]", "Au2": "6 Au (3 at 2.79 and 3 at 2.80 Å) and 6 Ca (3 at 3.26 and 3 at 3.35 Å) [icosahedron]", "Au3": "6 Au (2 at 2.77, 2 at 2.78 and 2 at 2.79 Å), 1 Pd at 3.07 Å and 5 Ca (2 at 3.24, 2 at 3.37 and 1 at 3.63 Å) [icosahedron]", "Au4": "6 Au (2 at 2.76, 1 at 2.77 and 3 at 2.80 Å), 4 Ca (2 at 3.07, 1 at 3.09 and 1 at 3.32 Å) and 2 Pd at 3.39 Å [icosahedron]"}, "lowest_mixture_of_other_formulas": [{"formula": "Ca2Au7", "space_group": "Cmcm", "share_of_atoms": 0.5, "formation_energy_eV_per_atom": -0.571, "structure_is_by_analogy": true}, {"formula": "CaAu2", "space_group": "Imma", "share_of_atoms": 0.25, "formation_energy_eV_per_atom": -0.763, "structure_is_from": "the Materials Project"}, {"formula": "Ca2Pd3Au4", "space_group": "Fmmm", "share_of_atoms": 0.25, "formation_energy_eV_per_atom": -0.624, "structure_is_from": "Alexandria"}], "energy_above_that_mixture_meV_per_atom": 68}, "structure": {"cell": {"a": 5.551, "c": 27.39}, "sites": [["Ca", "3a", 0, 0, 0], ["Ca", "3a", 0, 0, 0.1306], ["Ca", "3a", 0, 0, 0.5224], ["Pd", "3a", 0, 0, 0.6412], ["Au", "3a", 0, 0, 0.32], ["Au", "3a", 0, 0, 0.82], ["Au", "9b", 0.1665, 0.8335, 0.4033], ["Au", "9b", 0.1679, 0.8321, 0.9037]], "relaxed_in": "r²SCAN", "before_relaxation": {"source": "a calculated one from the Alexandria database", "space_group": "R3m", "cell": {"a": 5.55, "c": 28.309}, "sites": [["Ca", "3a", 0, 0, 0], ["Ca", "3a", 0, 0, 0.1311], ["Ca", "3a", 0, 0, 0.5242], ["Pd", "3a", 0, 0, 0.6409], ["Au", "3a", 0, 0, 0.3209], ["Au", "3a", 0, 0, 0.8208], ["Au", "9b", 0.1667, 0.8333, 0.4037], ["Au", "9b", 0.1677, 0.8323, 0.9048]]}}, "notes_on_the_results": {"notes": ["No lower state came from starting with parallel spins."]}, "run_times": {"relaxation_and_ground_state": ["The learned potential PET-MAD, first guess at the structure, which DFT may not use (12 atoms): 10 s on 4 vCPUs (AMD EPYC).", "Our DFT code, r²SCAN single point, 5 runs (12 atoms): from 9 s (32 k-points, spin-polarised) to 22 s (392 k-points) on 4 vCPUs (AMD EPYC), summing to 83 s.", "Our DFT code, r²SCAN relaxation, 2 runs (12 atoms): 11 s (196 k-points, 6 steps) and 14 s (392 k-points, 5 steps) on 16 vCPUs (AMD EPYC).", "Our DFT code, r²SCAN single point with band energies (12 atoms, 196 k-points, bands at 98 k-points): 17 s on 16 vCPUs (AMD EPYC).", "Our DFT code, r²SCAN single point with density of states (12 atoms, 108 k-points, 864-point k-mesh for the density of states): 13 s on 16 vCPUs (AMD EPYC).", "Our DFT code, r²SCAN+SOC single point with density of states (12 atoms, 108 k-points, 864-point k-mesh for the density of states): 98 s on 16 vCPUs (Intel Xeon).", "Together these used 47 vCPU-minutes."]}}